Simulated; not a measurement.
{"formula": "NbV2W3", "space_group": "C2/m", "property": "Bader charges", "method": {"name": "r²SCAN, with Bader's analysis of the density", "program": "our DFT code", "known_error": "In our tests on over 100 crystals, our DFT code's and VASP's mean charges of an element differed by 0.01 e in the median, and by about 0.3 e at most, in perchlorates, where our DFT code's match a calculation with all the electrons."}, "notes": ["Sites are numbered by element in the order of the structure's list, and are given only where an element's atoms differ by 0.05 e or more.", "A Bader charge is not an oxidation state: in a salt it's usually smaller, and in an alloy it also counts how the atoms share the space.", "Our own script averages the atoms' charges, and gives any maximum of the density on a bond between two like atoms of a non-metal or metalloid to those atoms.", "Electrons between the atoms, as in an electride, count as an atom's unless the density has a maximum there.", "The values leave out spin–orbit coupling."], "values": {"mean_charges_e": {"Nb": 0.33, "V": 0.46, "W": -0.42}, "charges_of_unlike_sites_e": {"V1": 0.54, "V2": 0.39, "W1": -0.55, "W2": -0.47, "W3": -0.23}, "mean_basin_volumes_Å3": {"Nb": 15.6, "V": 11.9, "W": 17.5}}, "structure": {"cell": {"a": 15.937, "b": 3.135, "c": 8.801, "beta": 123.1}, "sites": [["Nb", "4i", 0.0825, 0, 0.4627], ["V", "4i", 0.2495, 0, 0.8788], ["V", "4i", 0.4114, 0, 0.2793], ["W", "4i", 0.0861, 0, 0.9574], ["W", "4i", 0.2491, 0, 0.3704], ["W", "4i", 0.4163, 0, 0.7944]], "relaxed_in": "r²SCAN", "starting_structure": "a calculated one from the Alexandria database"}, "ground_state": {"method": "r²SCAN", "program": "our DFT code", "energy_above_hull_meV_per_atom": 58, "magnetic_order": "none"}, "run_times": {"this_property": ["Our DFT code, r²SCAN single point with Bader charges (12 atoms, 540 k-points): 31 s on 16 vCPUs (AMD EPYC)."]}}